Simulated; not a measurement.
{"formula": "ScO", "space_group": "R-3m", "property": "plasma frequency and Fermi velocity", "method": {"name": "r²SCAN", "program": "The DFT code and BoltzTraP2 26.3.1", "known_error": "In our tests on 28 metals, its plasma frequencies missed the measured ones by 13% in the median and were mostly too high, most of all in the magnets Fe and FeSn, at 1.7 and 2.6 times the measured."}, "notes": ["BoltzTraP2 interpolated the bands from 8570 irreducible k-points. The sums over the Fermi surface are at 300 K, without spin–orbit coupling. The plasma frequency is Drude's, unscreened. All electrons are taken to have one mean free path λ, which isn't calculated. Correlations that make electrons heavier are left out."], "caution": "Some of these results are doubtful; see the notes after them.", "values": {"plasma_frequency_eV": 1.73, "rms_fermi_velocity_1e5_m_per_s": 3.16, "resistivity_times_mean_free_path_1e-16_ohm_m2": 56.8, "lowest_plasma_frequency_eV": 0.7, "highest_plasma_frequency_eV": 2.06, "resistivity_times_mean_free_path_along_best_axis_1e-16_ohm_m2": 41.0, "resistivity_times_mean_free_path_along_worst_axis_1e-16_ohm_m2": 251}, "structure": {"cell": {"a": 3.291, "c": 18.194}, "sites": [["Sc", "3a", 0, 0, 0], ["Sc", "3b", 0, 0, 0.5], ["O", "6c", 0, 0, 0.1117]], "relaxed_in": "r²SCAN", "starting_structure": "a calculated one from the Alexandria database"}, "ground_state": {"method": "r²SCAN", "program": "dft", "energy_above_hull_meV_per_atom": 100, "magnetic_order": "none"}, "notes_on_the_results": {"notes": ["The plasma frequency is 2.06 eV in the ab plane and 0.70 along c, with a root mean square of 1.73. On their own k-mesh, these sums have 0.16 states per eV and atom at the Fermi level.", "The resistivity times λ is 41.0 × 10⁻¹⁶ Ω m² in the ab plane and 251 along c, with a harmonic mean of 56.8.", "These figures aren't quite converged: between the two densest k-meshes that were used, the lowest, the middle and the highest plasma frequency differ by 0.02, 0.09 and 0.09 eV, and their root mean square by 4%.", "The remaining notes are on the crystal's structure and ground state.", "The ground state's bands, in r²SCAN, touch or overlap only slightly, and that functional can close a real gap."]}, "run_times": {"this_property": ["r²SCAN single point with band energies, 6 runs (4 atoms, 864 k-points): from 11 s (bands at 144 k-points) to 18 s (bands at 320 k-points) on 4 vCPUs (Intel Xeon), summing to 86 s.", "r²SCAN single point with band energies, 5 runs (4 atoms, 864 k-points): from 5 s (bands at 2,856 k-points) to 17 s (bands at 2,857 k-points) on 16 vCPUs, summing to 48 s.", "BoltzTraP2, band interpolation and Boltzmann transport, 4 runs (4 atoms, 2 bands): from 3 s (144 irreducible k-points) to 45 s (2,891 irreducible k-points) on 4 vCPUs (Intel Xeon), summing to 57 s.", "BoltzTraP2, band interpolation and Boltzmann transport (4 atoms, 2 bands, 8,570 irreducible k-points): 6.3 min on 32 vCPUs (AMD EPYC).", "Together these used 3.7 vCPU-hours."]}}